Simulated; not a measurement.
{"formula": "SrClF", "space_group": "P4/nmm", "property": "relaxed structure and ground state", "method": {"name": "PBE+D3", "program": "dft", "in_general": "The crystal is relaxed with density functional theory in a plane-wave PAW code, using PBE+D3, with spin. That is PBE, a GGA functional, with the D3(BJ) correction for dispersion forces. DFT starts from a learned potential's guess (PET-MAD or PET-OMat) where that lies near the starting structure, and from the starting structure too where the guess goes far. A few collinear magnetic orders are tried wherever a moment survives, and the relaxation keeps the starting symmetry unless such an order lowers it. All this is at 0 K, for perfectly ordered crystals, without zero-point energy, spin–orbit coupling or a Hubbard U."}, "structure": {"origin_choice": 2, "cell": {"a": 4.12, "c": 6.977}, "sites": [["Sr", "2c", 0.25, 0.25, 0.2022], ["Cl", "2c", 0.25, 0.25, 0.6425], ["F", "2a", 0.75, 0.25, 0]], "relaxed_in": "PBE+D3", "starting_structure": "a measured one from the Crystallography Open Database", "before_relaxation": {"space_group": "P4/nmm", "origin_choice": 2, "cell": {"a": 4.126, "c": 6.958}, "sites": [["Sr", "2c", 0.25, 0.25, 0.2015], ["Cl", "2c", 0.25, 0.25, 0.6429], ["F", "2a", 0.75, 0.25, 0]]}}, "values": {"volume_Å3_per_atom": 19.74, "density_g_per_cm3": 3.98, "formation_energy_eV_per_atom": -3.398, "band_gap_eV": 5.9, "least_direct_gap_eV": 5.9, "magnetic_order": "none"}, "measured": ["Measured at an unlisted temperature: a = 4.126 Å and c = 6.958 Å (Sauvage, Acta Crystallographica B, 1974; COD 9013892). The relaxed volume is the same. In the measured cell, the relaxed fractional coordinates put every atom within 0.01 Å of its measured place."], "notes_on_the_results": {"notes": ["Relaxed SrClF: space group P4/nmm, 6 atoms in the primitive cell, 19.74 Å³ per atom, 3.98 g/cm³", "Neighbours: Sr has 4 F at 2.50 Å and 5 Cl (1 at 3.07 and 4 at 3.11 Å). Cl has 5 Sr (1 at 3.07 and 4 at 3.11 Å). F has 4 Sr at 2.50 Å.", "Formation energy: −3.398 eV per atom, from fcc Sr (space group Fm-3m), Cl₂ molecules and F₂ molecules.", "Magnetism: no moments survive from a start with parallel spins.", "Band gap (PBE+D3): 5.90 eV, direct, at Γ."]}, "run_times": {"this_calculation": ["PBE+D3 single point, 2 runs (6 atoms): 4 s (72 k-points, spin-polarised) and 5 s (384 k-points) on 4 vCPUs (Intel Xeon).", "PBE+D3 relaxation (6 atoms, 72 k-points, 6 steps): 5 s on 4 vCPUs (Intel Xeon).", "PBE+D3 single point with band energies, 2 runs (6 atoms, 72 k-points): 3 s (bands at 3 k-points) and 4 s (bands at 66 k-points) on 4 vCPUs (Intel Xeon).", "s-dftd3, D3 dispersion energies at several volumes (6 atoms): 1 s on 4 vCPUs (AMD EPYC).", "Together these used 88 vCPU-seconds."]}}